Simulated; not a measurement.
{"formula": "Sc3Mg4Au4", "space_group": "Immm", "property": "electric field gradients and quadrupole couplings", "method": {"name": "r²SCAN", "program": "dft", "known_error": "These runs use's own PAW data, which differ from the ground state's."}, "notes": ["The gradients are for atoms at rest. Vzz is the tensor's principal value of largest size. A coupling is the size of eQVzz/h, for the isotope's tabulated quadrupole moment Q (Stone, IAEA, INDC(NDS)-0833, 2021). A site's number counts its element's sites in the structure's order.", "Spin–orbit coupling is left out, which can move the gradients at and beside Au. In our tests it moved some heavy elements' by next to nothing, and Bi's in Bi₂Se₃ by over half."], "caution": "Some of these results are doubtful; see the notes after them.", "values": {"sites": {"Sc1": {"Vzz_1e21_V_per_m2": 3.76, "asymmetry": 0.22, "isotope": "45Sc", "quadrupole_coupling_size_MHz": 20.0, "highest_NQR_line_MHz": 4.26}, "Sc2": {"Vzz_1e21_V_per_m2": 3.23, "asymmetry": 0.46, "isotope": "45Sc", "quadrupole_coupling_size_MHz": 17.2, "highest_NQR_line_MHz": 3.6}, "Mg": {"Vzz_1e21_V_per_m2": -1.29, "asymmetry": 0.57, "isotope": "25Mg", "quadrupole_coupling_size_MHz": 6.2, "highest_NQR_line_MHz": 1.76}, "Au1": {"Vzz_1e21_V_per_m2": 13.7, "asymmetry": 0.05, "Vzz_axis": "along a", "isotope": "197Au", "quadrupole_coupling_size_MHz": 181, "highest_NQR_line_MHz": 90.4}, "Au2": {"Vzz_1e21_V_per_m2": -14.9, "asymmetry": 0.77, "Vzz_axis": "along c", "isotope": "197Au", "quadrupole_coupling_size_MHz": 197, "highest_NQR_line_MHz": 108}}}, "structure": {"cell": {"a": 3.461, "b": 8.064, "c": 15.974}, "sites": [["Sc", "2a", 0, 0, 0], ["Sc", "4j", 0.5, 0, 0.3984], ["Mg", "8l", 0, 0.3128, 0.3339], ["Au", "4h", 0, 0.2064, 0.5], ["Au", "4i", 0, 0, 0.2584]], "relaxed_in": "r²SCAN", "starting_structure": "a calculated one from the Alexandria database"}, "ground_state": {"method": "r²SCAN", "program": "dft", "energy_above_hull_meV_per_atom": 53, "magnetic_order": "none"}, "notes_on_the_results": {"notes": ["At Au2, a coarser mesh of k-points changes the gradient by 5%.", "By Löwdin's projections in the DFT code, Au1's d orbitals hold 9.63 electrons, and dxy + dx²−y² − (dxz + dyz)/2 − dz² is −0.01, with z along the axis of Vzz; Au2's d orbitals hold 9.76 electrons, and dxy + dx²−y² − (dxz + dyz)/2 − dz² is +0.03, with z along the axis of Vzz. These counts move charge from anions to cations, so they compare only between sites with like neighbours, and to about 0.03 electron. A positive imbalance makes Vzz more positive, but uneven p orbitals, which aren't counted, often outweigh it.", "The gradient at Au1 and Au2 is less sure than the known error says. Those of linear gold(I) were 11 to 38% too small, and those of square-planar gold(III) up to 1.9 mm/s off, most of all where the measured one is near zero.", "At Sc1, Sc2 and Mg, a coarser mesh of k-points may change the gradient by up to a quarter, or by 0.04 × 10²¹ V/m² where it is small."]}, "run_times": {"this_property": ["r²SCAN single point with electric field gradients (11 atoms, 800 k-points): 29 s on 4 vCPUs (AMD EPYC).", "r²SCAN single point with electric field gradients on a coarser k-mesh as a check (11 atoms, 480 k-points): 73 s on 4 vCPUs (Intel Xeon).", "r²SCAN single point (11 atoms, 480 k-points): 16 s on 16 vCPUs (AMD EPYC).", "Together these used 11 vCPU-minutes."]}}